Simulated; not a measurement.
{"formula": "PaBr4", "space_group": "I4_1/amd", "property": "infrared spectrum", "method": {"name": "r²SCAN+rVV10, from the harmonic vibrations at Γ and the Born charges, with those charges from Berry phases, and with the electronic permittivity in HSE06", "program": "dft", "known_error": "In our tests of r²SCAN on 200 measured infrared and Raman lines of 41 crystals, half of the frequencies were within 1.6% and nine in ten within 7%, soft ones worst, but no intensity was compared with a measurement; none of those tests was on a magnet."}, "notes": ["In our tests HSE06's electronic permittivity was 5% below the measured one in MnO, and 7 to 25% below PBEsol+U's in four oxides.", "By symmetry, the optical modes are 2A1g + 3B1g + B2g + 4Eg, seen in Raman spectra alone; 2A2u + 3Eu, seen in infrared spectra alone; and A1u + A2g + B1u + 2B2u, seen in neither.", "Only a few kinds of bond are examined in naming a mode's motion, so it may also stretch others.", "The lines are at their harmonic, transverse frequencies, and a negative one is imaginary. Stability away from Γ wasn't calculated. Intensities are areas, averaged over directions and for a mole of the formula as it's written. A relative one has the largest as 100, and is null where symmetry forbids the line. Brackets give the direction of the field that is absorbed. Only the main shares of the kinetic energy are given.", "The values leave out spin–orbit coupling.", "The remaining notes are on the crystal's structure and ground state.", "Few compounds of Pa have been made, so a missing competing phase is likelier than usual.", "A partly filled 5f shell has several states in r²SCAN, and a calculation can end in one that is up to 0.1 eV per atom above the lowest, with another gap and another ranking of the magnetic orders.", "r²SCAN puts the filled 5f levels of protactinium too high and the empty ones too low, so the real gap may be much wider than r²SCAN's, as it was by 1.5 to 2 eV in our tests of three dioxides.", "With spin–orbit coupling a gap in r²SCAN+rVV10 is usually too narrow, so it needn't be nearer the real one than the gap without.", "r²SCAN+rVV10 can choose the wrong magnetic order, or give one to a crystal that really has none."], "caution": "Some of these results are doubtful; see the notes after them.", "structure": {"origin_choice": 2, "cell": {"a": 8.846, "c": 7.978}, "sites": [["Pa", "4a", 0, 0.75, 0.125], ["Br", "16h", 0, 0.0621, 0.2012]], "relaxed_in": "r²SCAN+rVV10", "starting_structure": "a measured one from the Crystallography Open Database"}, "values": {"infrared_active_lines": 5, "strongest_line_cm-1": 155, "its_intensity_km_per_mol": 504, "total_intensity_km_per_mol": 828, "highest_polar_longitudinal_frequency_cm-1": 213, "lines": [{"frequency_cm-1": -7, "symmetry": "B1u", "relative_intensity": null, "raman_active": false, "kinetic_energy": "Br 100%"}, {"frequency_cm-1": 38, "symmetry": "Eg", "relative_intensity": null, "raman_active": true, "kinetic_energy": "Br 99%"}, {"frequency_cm-1": 46, "symmetry": "B2g", "relative_intensity": null, "raman_active": true, "kinetic_energy": "Br 100%"}, {"frequency_cm-1": 50, "symmetry": "A2g", "relative_intensity": null, "raman_active": false, "kinetic_energy": "Br 100%"}, {"frequency_cm-1": 56, "symmetry": "B1g", "relative_intensity": null, "raman_active": true, "kinetic_energy": "Pa 95%"}, {"frequency_cm-1": 65, "symmetry": "Eu (⊥ c)", "relative_intensity": 29, "raman_active": false, "kinetic_energy": "Br 71%, Pa 29%"}, {"frequency_cm-1": 78, "symmetry": "Eg", "relative_intensity": null, "raman_active": true, "kinetic_energy": "Br 51%, Pa 49%"}, {"frequency_cm-1": 83, "symmetry": "A1u", "relative_intensity": null, "raman_active": false, "kinetic_energy": "Br 100%"}, {"frequency_cm-1": 93, "symmetry": "Eu (⊥ c)", "relative_intensity": 12, "raman_active": false, "kinetic_energy": "Br 100%"}, {"frequency_cm-1": 111, "symmetry": "A1g", "relative_intensity": null, "raman_active": true, "kinetic_energy": "Br 100%", "motion": "stretches Pa–Br"}, {"frequency_cm-1": 112, "symmetry": "A2u (∥ c)", "relative_intensity": 22, "raman_active": false, "kinetic_energy": "Br 58%, Pa 42%", "motion": "stretches Pa–Br"}, {"frequency_cm-1": 123, "symmetry": "B2u", "relative_intensity": null, "raman_active": false, "kinetic_energy": "Br 100%"}, {"frequency_cm-1": 124, "symmetry": "Eg", "relative_intensity": null, "raman_active": true, "kinetic_energy": "Br 85%"}, {"frequency_cm-1": 134, "symmetry": "B1g", "relative_intensity": null, "raman_active": true, "kinetic_energy": "Br 96%", "motion": "stretches Pa–Br"}, {"frequency_cm-1": 155, "symmetry": "Eu (⊥ c)", "relative_intensity": 100, "raman_active": false, "kinetic_energy": "Br 71%, Pa 29%", "motion": "stretches Pa–Br"}, {"frequency_cm-1": 175, "symmetry": "A2u (∥ c)", "relative_intensity": 1, "raman_active": false, "kinetic_energy": "Br 83%, Pa 17%", "motion": "stretches Pa–Br"}, {"frequency_cm-1": 180, "symmetry": "B1g", "relative_intensity": null, "raman_active": true, "kinetic_energy": "Br 100%", "motion": "stretches Pa–Br"}, {"frequency_cm-1": 183, "symmetry": "Eg", "relative_intensity": null, "raman_active": true, "kinetic_energy": "Br 65%, Pa 35%", "motion": "stretches Pa–Br"}, {"frequency_cm-1": 195, "symmetry": "A1g", "relative_intensity": null, "raman_active": true, "kinetic_energy": "Br 100%"}, {"frequency_cm-1": 203, "symmetry": "B2u", "relative_intensity": null, "raman_active": false, "kinetic_energy": "Br 100%", "motion": "stretches Pa–Br"}]}, "ground_state": {"method": "r²SCAN+rVV10", "program": "dft", "energy_above_hull_meV_per_atom": 0, "magnetic_order": "antiferromagnetic"}, "notes_on_the_results": {"notes": ["The Born charges, as means over directions and each element's atoms, are 5.45 for Pa and −1.36 for Br. A line's dipole needn't follow from the mean Born charges, since their principal values run from 3.82 to 6.27 for Pa and from −2.83 to −0.41 for Br.", "The lowest vibration at Γ, at 7i cm⁻¹, is too near zero to tell whether the crystal would distort.", "The remaining notes are on the crystal's structure and ground state.", "The ground state's moments on protactinium are the spins alone, without the orbital moments that spin–orbit coupling brings. The real moments on protactinium, and their order, may be quite different, or they may vanish."]}, "run_times": {"this_property": ["r²SCAN+rVV10 finite-difference Γ-point phonons with their ground state (10 atoms, 72 k-points, spin-polarised): 9.5 min on 16 vCPUs (AMD EPYC).", "r²SCAN+rVV10 single point with Berry-phase polarisation (10 atoms, 5×5×5 k-mesh, spin-polarised): 48 s on 4 vCPUs (AMD EPYC).", "r²SCAN+rVV10 single point with Berry-phase polarisation, 6 runs (10 atoms, 5×5×5 k-mesh, spin-polarised): 48 s to 1.8 min each on 16 vCPUs (AMD EPYC), summing to 7.4 min.", "HSE06 single point (10 atoms, 3×3×3 k-mesh, spin-polarised): 84 s on 16 vCPUs (AMD EPYC).", "HSE06 DFPT permittivity and Born charges with their ground state (10 atoms, 3×3×3 k-mesh, spin-polarised): 8.6 min on 32 vCPUs (AMD EPYC).", "Together these used 9.5 vCPU-hours."]}}